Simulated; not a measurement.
{"material": "amorphous SiO₂/largely crystalline HfO₂ with an oxide layer of 50% Ga and 50% Sc", "family": "dipole layers between amorphous silica and largely crystalline hafnia", "design": {"dopant": "Ga", "codopant": "Sc", "share": 50}, "added_cations_1e14_per_cm2": {"Ga": 3.63, "Sc": 3.63}, "method": "Learned potentials made this structure. NEP89 quenched the two films, and PET-MAD relaxed them, and then, with every mass set to 25 u, melted the middle of the stack at 5000 K, held it at 3200 K for 4.5 ps, cooled it to 1400 K in 9 ps and then to 100 K, and relaxed it. r²SCAN at 500 eV (PAW, Γ point, dipole correction) then relaxed it for up to 12 steps, towards 0.12 eV/Å. Atoms tagged 0 stayed where the potentials put them, and those tagged 2 moved as one body. The undoped stacks' and crystalline oxides' values were calculated beforehand in the DFT code, with the same PAW files. A threshold shift is the vacuum step of a blank, which is the same stack with a layer of HfO₂, less this stack's.", "check_against_measurements": "This method missed its check: for six elements, differences between mean shifts were 0.32 V off, where 0.25 was allowed and predicting no change gives 0.44. That supports a large change's direction, and not its size. The other quantities are unchecked. No measured shift was compared for Ga. Measured with Sc alone, in other stacks: −0.05 V for a whole film of its oxide, with fixed charge taken out (Adachi et al., ECS Transactions 11(4), 157, 2007).", "limits": "There is no silicon channel, gate metal or fixed charge, and the layer was put at the interface by hand. The potentials have no explicit long-range electrostatics. PET-MAD's energies favour large dipoles more than r²SCAN's do, so it probably exaggerates differences between layers. The slab's free faces can set its gap. The melt's height is fixed by an assumed volume for each oxide, which the added thickness mostly repeats.", "note": "This is one small glass. Its step scatters from glass to glass by 0.6 to 1.2 V, depending on the layer, so only the mean of many is a prediction. A state's shares are as the DFT code divides it among the atoms, and another division would give other shares.", "zero_of_the_shifts": "The blank only adds HfO₂ to HfO₂, which should shift nothing, yet its vacuum step lies 0.26 ± 0.05 V from that of the stack with no layer, for an unknown cause. So the zero of these shifts is unsure by about that much, and those from the blank were mostly more negative than the measured ones. This layer's mean shift is negative from the blank and positive from the stack with no layer, so the calculation doesn't show which way it moves a threshold.", "threshold_shift_of_all_cells_V": {"mean": -0.052, "standard_error": 0.061, "cells": 126, "mean_from_the_stack_with_no_layer": 0.207}, "r2SCAN": {"vacuum_step_hafnia_less_silica_eV": -2.309, "slab_gap_eV": 3.949, "highest_filled_state_shares": {"Si": 0.02, "O": 0.94, "Hf": 0.01, "Ga": 0.01, "Sc": 0.02}, "lowest_empty_state_shares": {"Si": 0.0, "O": 0.39, "Hf": 0.61, "Ga": 0.0, "Sc": 0.0}, "threshold_shift_V": 0.377, "largest_force_left_eV_per_angstrom": 0.047, "dopants": {"Ga": {"effective_coordination_number": 4.23, "oxygen_bond_angstrom": 1.905, "share_of_its_oxygens_on_Si": 0.38, "share_of_its_oxygens_on_Hf": 0.56}, "Sc": {"effective_coordination_number": 4.72, "oxygen_bond_angstrom": 2.052, "share_of_its_oxygens_on_Si": 0.5, "share_of_its_oxygens_on_Hf": 0.45}}, "Si_O_Si_bridges": 42, "oxygens_on_one_Si": 13, "O_O_bonds": 0}, "structure_from_the_learned_potentials": {"cell_angstrom": [10.5, 10.5, 29.0], "elements": "Si O O O O Si Si O O O Si O Si O O Si Si O Si Si O O O O O O O Si O O Si O O O O O O O Si O Si Si O O Si O Si O O O O Si O O O O Si O O O Si O O Si O O Si O O Si Si Si O Hf Hf O O O O O O O O Hf O Hf O O O O O Hf O Hf O Hf O O O O O Hf Hf O O Hf Hf O O O O O Hf Hf O O O O Hf Hf O O O O Hf Hf O O O O Hf Hf O O Hf Hf O Hf Hf O O O Hf O O O O O O Ga O Ga O O Ga O Ga O Sc O Sc Sc Sc O", "tags": "00000101101101110010101010110010110000110110010101101101111000011010010022122212111111222121212112212111221211122211112212211211122222211221221111111111111111111111", "positions_angstrom": [[2.89, 8.423, 5.968], [7.888, 6.806, 6.316], [8.286, 2.009, 7.294], [9.665, 8.575, 5.82], [4.387, 8.602, 5.393], [7.881, 4.294, 16.51], [6.776, 9.222, 8.85], [4.258, 3.9, 9.604], [1.967, 6.139, 12.77], [8.072, 8.752, 7.986], [0.172, 9.498, 11.948], [10.387, 6.262, 10.69], [1.938, 3.24, 7.035], [7.696, 0.067, 9.444], [6.128, 4.772, 12.115], [9.028, 5.621, 10.138], [1.843, 8.073, 8.509], [3.144, 2.26, 6.555], [6.719, 6.276, 12.016], [1.388, 6.0, 6.51], [5.878, 2.372, 10.867], [4.971, 0.527, 5.803], [1.533, 0.001, 12.177], [1.742, 9.541, 5.611], [8.932, 4.115, 10.778], [8.966, 5.626, 8.504], [7.681, 6.374, 10.694], [9.096, 2.936, 11.862], [0.643, 9.047, 7.968], [0.4, 2.81, 6.731], [9.22, 0.524, 9.842], [2.182, 4.626, 6.272], [7.703, 2.821, 12.784], [7.492, 0.313, 14.909], [7.006, 9.18, 5.558], [5.868, 2.868, 6.247], [1.496, 6.551, 8.041], [10.315, 5.756, 6.212], [3.036, 10.036, 12.806], [6.0, 8.686, 10.103], [8.16, 8.385, 6.391], [6.142, 3.173, 12.26], [5.319, 2.625, 13.533], [10.125, 0.452, 6.34], [8.85, 5.644, 6.881], [2.389, 2.881, 11.156], [0.329, 9.528, 6.43], [1.992, 7.922, 10.111], [4.987, 1.571, 8.306], [9.112, 1.541, 11.08], [2.93, 8.859, 13.886], [9.874, 1.693, 7.312], [10.02, 9.761, 10.513], [4.133, 9.672, 11.696], [2.157, 7.042, 5.533], [5.384, 7.211, 11.98], [5.518, 8.792, 11.641], [2.301, 5.443, 10.433], [7.61, 6.863, 13.262], [5.635, 9.435, 7.723], [4.702, 1.822, 6.714], [6.578, 3.609, 8.609], [3.113, 8.473, 7.585], [1.432, 6.65, 11.176], [9.676, 9.638, 13.221], [1.97, 3.516, 8.62], [2.683, 3.971, 9.993], [10.328, 1.296, 8.797], [8.047, 4.34, 6.417], [5.396, 2.803, 9.363], [7.188, 3.207, 7.139], [5.518, 9.542, 6.109], [3.505, 2.112, 21.78], [0.004, 0.642, 23.173], [1.851, 7.276, 17.355], [7.0, 2.112, 21.784], [5.249, 4.599, 23.55], [5.255, 7.04, 23.6], [1.895, 6.183, 15.633], [5.256, 9.849, 23.546], [8.747, 3.422, 19.951], [7.294, 4.65, 15.047], [7.413, 9.078, 17.685], [3.291, 10.003, 19.477], [10.472, 8.115, 18.011], [10.434, 4.645, 19.468], [0.001, 4.64, 21.593], [10.499, 7.363, 21.787], [0.01, 9.891, 21.588], [0.779, 8.035, 12.176], [1.757, 9.846, 23.544], [8.543, 7.403, 17.66], [3.502, 4.64, 21.594], [3.491, 5.153, 19.433], [0.002, 2.114, 21.786], [6.816, 5.271, 19.573], [3.718, 6.728, 18.009], [3.502, 7.361, 21.79], [8.75, 4.599, 23.548], [1.471, 5.852, 18.848], [7.007, 7.359, 21.781], [3.098, 9.819, 15.833], [7.928, 9.156, 14.067], [10.37, 3.013, 12.835], [1.756, 1.788, 23.596], [3.505, 0.642, 23.171], [5.259, 2.579, 18.11], [8.748, 7.044, 23.607], [8.961, 5.48, 16.735], [4.783, 8.887, 16.264], [8.834, 5.963, 19.29], [3.508, 9.886, 21.589], [7.003, 5.893, 23.177], [8.751, 3.229, 22.075], [8.718, 8.655, 19.98], [6.765, 1.357, 18.648], [5.139, 6.151, 20.056], [0.128, 3.133, 18.049], [7.001, 0.644, 23.175], [8.752, 8.479, 22.072], [5.221, 9.114, 19.443], [1.75, 4.596, 23.548], [8.756, 9.852, 23.54], [2.791, 9.161, 17.76], [2.006, 2.3, 18.198], [1.752, 8.477, 22.072], [2.716, 1.356, 16.347], [3.892, 1.312, 18.861], [3.502, 3.766, 17.903], [5.25, 1.792, 23.603], [5.252, 3.232, 22.075], [5.255, 8.477, 22.073], [1.746, 7.038, 23.602], [7.003, 9.889, 21.592], [10.498, 5.892, 23.178], [7.238, 10.016, 19.343], [1.837, 3.518, 19.958], [1.753, 3.23, 22.073], [3.5, 5.891, 23.18], [10.29, 5.873, 14.132], [8.75, 1.792, 23.602], [7.004, 4.637, 21.593], [0.039, 9.562, 19.457], [1.401, 8.729, 15.824], [6.601, 9.442, 12.621], [1.436, 0.603, 19.139], [5.306, 3.646, 19.867], [8.484, 7.77, 15.542], [6.628, 6.707, 18.02], [3.809, 2.344, 14.933], [8.373, 2.74, 16.348], [1.451, 4.984, 14.195], [2.378, 3.395, 14.252], [9.15, 0.463, 19.009], [8.565, 6.06, 14.669], [6.904, 4.066, 17.834], [5.214, 7.91, 17.797], [3.246, 0.849, 13.778], [1.653, 2.188, 12.721], [1.801, 8.652, 20.04], [1.204, 7.586, 14.174], [8.69, 2.221, 18.354], [7.016, 2.16, 14.826], [5.31, 2.333, 16.058]]}, "structure_after_r2SCAN": {"cell_angstrom": [10.5, 10.5, 29.0], "elements": "Si O O O O Si Si O O O Si O Si O O Si Si O Si Si O O O O O O O Si O O Si O O O O O O O Si O Si Si O O Si O Si O O O O Si O O O O Si O O O Si O O Si O O Si O O Si Si Si O Hf Hf O O O O O O O O Hf O Hf O O O O O Hf O Hf O Hf O O O O O Hf Hf O O Hf Hf O O O O O Hf Hf O O O O Hf Hf O O O O Hf Hf O O O O Hf Hf O O Hf Hf O Hf Hf O O O Hf O O O O O O Ga O Ga O O Ga O Ga O Sc O Sc Sc Sc O", "tags": "00000101101101110010101010110010110000110110010101101101111000011010010022122212111111222121212112212111221211122211112212211211122222211221221111111111111111111111", "positions_angstrom": [[2.89, 8.423, 5.968], [7.888, 6.806, 6.316], [8.286, 2.009, 7.294], [9.665, 8.575, 5.82], [4.387, 8.602, 5.393], [7.822, 4.315, 16.37], [6.776, 9.222, 8.85], [4.264, 3.904, 9.602], [1.947, 6.148, 12.72], [8.072, 8.752, 7.986], [0.113, 9.481, 11.874], [10.385, 6.203, 10.664], [1.938, 3.24, 7.035], [7.66, 0.092, 9.424], [6.107, 4.771, 12.053], [9.01, 5.6, 10.123], [1.843, 8.073, 8.509], [3.144, 2.26, 6.555], [6.677, 6.281, 11.954], [1.388, 6.0, 6.51], [5.868, 2.34, 10.834], [4.971, 0.527, 5.803], [1.476, -0.018, 12.079], [1.742, 9.541, 5.611], [8.887, 4.087, 10.743], [8.966, 5.626, 8.504], [7.667, 6.37, 10.658], [9.063, 2.918, 11.83], [0.643, 9.047, 7.968], [0.4, 2.81, 6.731], [9.194, 0.519, 9.809], [2.182, 4.626, 6.272], [7.663, 2.807, 12.74], [7.504, 0.298, 14.851], [7.006, 9.18, 5.558], [5.868, 2.868, 6.247], [1.496, 6.551, 8.041], [10.315, 5.756, 6.212], [2.981, 10.011, 12.678], [6.028, 8.645, 10.093], [8.16, 8.385, 6.391], [6.114, 3.178, 12.199], [5.264, 2.633, 13.452], [10.125, 0.452, 6.34], [8.85, 5.644, 6.881], [2.38, 2.881, 11.136], [0.329, 9.528, 6.43], [1.99, 7.922, 10.11], [4.987, 1.571, 8.306], [9.117, 1.51, 11.074], [2.876, 8.829, 13.749], [9.874, 1.693, 7.312], [9.956, 9.719, 10.444], [4.089, 9.66, 11.578], [2.157, 7.042, 5.533], [5.325, 7.192, 11.936], [5.468, 8.771, 11.596], [2.318, 5.448, 10.409], [7.567, 6.894, 13.187], [5.635, 9.435, 7.723], [4.702, 1.822, 6.714], [6.578, 3.609, 8.609], [3.113, 8.473, 7.585], [1.416, 6.635, 11.136], [9.627, 9.651, 13.152], [1.97, 3.516, 8.62], [2.69, 3.975, 9.98], [10.328, 1.296, 8.797], [8.047, 4.34, 6.417], [5.392, 2.802, 9.344], [7.188, 3.207, 7.139], [5.518, 9.542, 6.109], [3.45, 2.092, 21.582], [-0.05, 0.622, 22.975], [1.813, 7.298, 17.23], [6.946, 2.092, 21.587], [5.195, 4.579, 23.352], [5.201, 7.02, 23.403], [1.841, 6.186, 15.543], [5.202, 9.829, 23.348], [8.706, 3.399, 19.757], [7.231, 4.71, 14.928], [7.354, 9.076, 17.503], [3.246, 9.999, 19.292], [10.431, 8.12, 17.843], [10.382, 4.633, 19.268], [-0.053, 4.62, 21.395], [10.444, 7.343, 21.59], [-0.045, 9.871, 21.391], [0.692, 8.011, 12.114], [1.703, 9.826, 23.346], [8.506, 7.408, 17.547], [3.447, 4.62, 21.396], [3.44, 5.139, 19.25], [-0.052, 2.094, 21.589], [6.758, 5.27, 19.397], [3.682, 6.716, 17.843], [3.448, 7.341, 21.592], [8.696, 4.579, 23.35], [1.427, 5.857, 18.714], [6.952, 7.339, 21.584], [3.077, 9.817, 15.651], [7.893, 9.138, 13.995], [10.327, 3.012, 12.81], [1.702, 1.768, 23.398], [3.451, 0.622, 22.973], [5.209, 2.563, 17.956], [8.694, 7.024, 23.41], [8.932, 5.456, 16.657], [4.767, 8.897, 16.084], [8.776, 5.958, 19.173], [3.454, 9.866, 21.392], [6.948, 5.873, 22.979], [8.696, 3.209, 21.877], [8.66, 8.634, 19.774], [6.724, 1.356, 18.476], [5.084, 6.139, 19.892], [0.09, 3.122, 17.857], [6.947, 0.624, 22.978], [8.698, 8.459, 21.875], [5.173, 9.104, 19.27], [1.696, 4.576, 23.351], [8.702, 9.832, 23.343], [2.791, 9.156, 17.583], [1.961, 2.287, 18.007], [1.698, 8.457, 21.874], [2.67, 1.348, 16.195], [3.839, 1.312, 18.713], [3.454, 3.757, 17.723], [5.196, 1.772, 23.405], [5.197, 3.211, 21.877], [5.201, 8.457, 21.876], [1.692, 7.018, 23.404], [6.949, 9.869, 21.394], [10.443, 5.872, 22.98], [7.181, 10.014, 19.15], [1.779, 3.5, 19.768], [1.699, 3.21, 21.875], [3.445, 5.871, 22.982], [10.257, 5.828, 14.033], [8.696, 1.772, 23.404], [6.949, 4.617, 21.396], [-0.008, 9.566, 19.272], [1.362, 8.75, 15.695], [6.512, 9.441, 12.608], [1.387, 0.587, 18.939], [5.248, 3.64, 19.697], [8.51, 7.757, 15.442], [6.579, 6.703, 17.85], [3.781, 2.347, 14.79], [8.317, 2.764, 16.185], [1.432, 4.982, 14.113], [2.335, 3.381, 14.163], [9.095, 0.448, 18.829], [8.543, 6.06, 14.554], [6.816, 4.07, 17.663], [5.166, 7.899, 17.608], [3.217, 0.81, 13.668], [1.586, 2.16, 12.658], [1.752, 8.636, 19.843], [1.122, 7.584, 14.088], [8.659, 2.2, 18.161], [6.974, 2.118, 14.727], [5.263, 2.279, 15.928]]}, "run_times": ["melt and quench of 2 cells with the learned potential PET-MAD, 64 runs (164 atoms): 2,582 to 6,351 s each on 4 vCPUs (AMD EPYC, Intel Xeon).", "r²SCAN relaxation, 127 runs (164 atoms): 113 to 1,102 s each on 16 vCPUs (AMD EPYC, Intel Xeon).", "HSE06 single point, 4 runs (164 atoms): 692 to 893 s each on 16 vCPUs (AMD EPYC, Intel Xeon)."]}